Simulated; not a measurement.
{"formula": "ZnGa2Al9", "space_group": "P4/mmm", "property": "optical response and colour of a metal", "method": {"name": "r²SCAN", "program": "dft", "known_error": "In our tests on 21 metals, its reflectance near 633 nm missed the measured one by 4 percentage points in the median, but by 19 to 28 in copper, TiN and AuAl₂, and in an earlier test by 38 in VN."}, "notes": ["The spectrum is that of independent particles, without local fields or spin–orbit coupling. The free electrons' damping isn't calculated, but taken as 0.1 eV. The transitions between bands are smeared by 0.1 eV, and their lifetimes, which would smooth peaks and dips, are left out.", "A reflectance is a flat surface's at normal incidence, and the colour is that of its mirror reflection in daylight. They and ε are means over polarisations. The film is free-standing and has that mean ε, and the sunlight is AM1.5G. The sphere is far smaller than the wavelength, and a value for a range is a mean over photon energy.", "The lowest plasmon is taken as the first energy at which ε₁ rises through zero with an ε₂ under 2, or under 5 if that zero is sharp. The strongest peak of energy loss can lie far higher. Over 8 eV ε₁ often grazes zero, so the plasmon can be many eV wide, and another zero could have counted. Its energy hasn't been tested against measurement."], "structure": {"cell": {"a": 3.999, "c": 11.968}, "sites": [["Zn", "1a", 0, 0, 0], ["Ga", "2g", 0, 0, 0.3334], ["Al", "1c", 0.5, 0.5, 0], ["Al", "2e", 0, 0.5, 0.5], ["Al", "2h", 0.5, 0.5, 0.3328], ["Al", "4i", 0, 0.5, 0.1641]], "relaxed_in": "r²SCAN", "starting_structure": "a calculated one from the Alexandria database"}, "values": {"unscreened_plasma_energy_of_free_electrons_eV": 11.13, "least_unscreened_plasma_energy_over_polarisations_eV": 10.93, "polarisation_of_plasmon_and_onset": "none, as they are those of the mean ε", "lowest_plasmon_eV": 15.34, "interband_onset_eV": null, "reflectance_percent": {"450 nm": 91, "550 nm": 90, "633 nm": 88, "650 nm": 87}, "permittivity_at_633_nm": {"ε1": -60, "ε2": 36}, "interband_ε2": {"0.5 eV": 210, "0.75 eV": 90, "1 eV": 33, "1.25 eV": 18, "1.5 eV": 22, "2 eV": 31, "3 eV": 6.8, "5 eV": 1.2}, "plasmonic_quality_−ε1/ε2_at_633_nm": 1.7, "colour_CIELAB": {"L*": 96, "a*": 0, "b*": -1, "C*": 1}, "sunlight_absorbed_by_an_opaque_piece_percent": 10, "daylight_through_a_10_nm_film_percent": 7, "width_of_hyperbolic_range_eV": 0.0, "absorption_of_a_small_sphere_in_water_um2_per_um3": {"400 to 700 nm": 2.5, "700 to 1350 nm": 1.1}, "mean_interband_ε2_from_800_to_2500_nm": 58}, "ground_state": {"method": "r²SCAN", "program": "dft", "energy_above_hull_meV_per_atom": 52, "magnetic_order": "none"}, "notes_on_the_results": {"notes": ["The free electrons' plasma energy is 11.13 eV (11.2 across c and 10.9 along c). With the transitions between bands, the lowest plasmon lies at 15.34 eV, where the mean ε₁ rises through zero and ε₂, with the free electrons' part, is 0.09.", "Up to 8 eV, the mean ε₂ of the transitions between bands has a local peak of 58 at 1.8 eV. It is already over 1 at 0.3 eV, the lowest energy that is looked at, so no onset is given. A clear window, in which it stays under 1 just above the plasmon, is looked for only where the plasmon lies under 5 eV.", "Between 0.5 and 5 eV, a small sphere of it in water absorbs with its most prominent peak at 1.60 eV, where its cross-section for each volume is 2.8 μm² per μm³ and ε is −33 + 36i for the polarisation that absorbs most. By 5 eV that cross-section has risen further, to 20. The sphere's plasmon needs ε₁ near −3.5 and a small ε₂."]}, "run_times": {"this_property": ["r²SCAN single point with independent-particle optics (12 atoms, 324 k-points, 162-point k-mesh for the optics, 95 bands, k·p interpolation between the k-points): 2.0 min on 4 vCPUs (AMD EPYC)."]}}